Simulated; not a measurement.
{"formula": "FeInO2Cl2", "space_group": "Pmm2", "property": "effective masses", "method": {"name": "r²SCAN+U+rVV10 without spin–orbit coupling or phonons, as the bare bands' conductivity masses, averaged over each edge's carriers at 300 K", "program": "The DFT code and BoltzTraP2 26.3.1"}, "notes": ["The layers lie in the ab plane.", "A carrier's mass is the harmonic mean over directions.", "The distance to the next band is the least at one k-point, among the states within 0.1 eV of the edge.", "Spin–orbit coupling on its heavy atoms can change the masses markedly.", "The moments are held in their order, which a real crystal may have lost at 300 K. Another order, even of nearly the same energy, can halve or double a heavy mass.", "Values are capped at 50 mₑ. A heavier mass is only rough, and the interpolation's noise can make it far too light.", "These masses can depend strongly on the U, and with the same U two codes differed by a quarter in one of our tests. Real carriers in such a crystal may hop as small polarons, which are left out.", "The remaining notes are on the crystal's structure and ground state.", "A non-collinear magnetic order, of which none was calculated, may be lower.", "In our tests on oxides, the gap in r²SCAN with a U missed measured ones by 0.5 eV on average, and was about as often too wide as too narrow.", "r²SCAN+U+rVV10 can choose the wrong magnetic order, or give one to a crystal that really has none."], "caution": "Some of these results are doubtful; see the notes after them.", "values": {"electron_mass_mₑ": 7.8, "electron_masses_by_direction_mₑ": {"along a": 3.4, "along b": 12, "along c": "over 50"}, "electron_mass_within_layers_mₑ": 5.2, "electron_density_of_states_mass_mₑ": 12, "effective_density_of_conduction_states_at_300_K_per_cm3": 1.1e+21, "distance_to_the_next_conduction_band_of_its_spin_eV": 0.09, "hole_mass_mₑ": 3.8, "hole_masses_by_direction_mₑ": {"along a": 1.9, "along b": 6.3, "along c": 9.0}, "hole_mass_within_layers_mₑ": 3.0, "hole_density_of_states_mass_mₑ": 7.6, "effective_density_of_valence_states_at_300_K_per_cm3": 5.2e+20, "distance_to_the_next_valence_band_of_its_spin_eV": 0.01}, "structure": {"cell": {"a": 3.424, "b": 3.912, "c": 8.004}, "sites": [["Fe", "1a", 0, 0, 0], ["In", "1d", 0.5, 0.5, 0.2415], ["O", "1b", 0, 0.5, 0.0619], ["O", "1c", 0.5, 0, 0.1539], ["Cl", "1b", 0, 0.5, 0.4688], ["Cl", "1c", 0.5, 0, 0.7893]], "relaxed_in": "r²SCAN+U+rVV10 (U = 2.5 eV on Fe)", "starting_structure": "a calculated one from the Open Quantum Materials Database"}, "ground_state": {"method": "r²SCAN+U+rVV10", "program": "dft", "energy_above_hull_meV_per_atom": 72, "magnetic_order": "antiferromagnetic"}, "notes_on_the_results": {"notes": ["Electrons: 3.35 mₑ along a, 12.1 along b and 370 along c, with a harmonic mean of 7.83. Within the layers the mass runs from 3.35 mₑ along a to 12.1 along b, with a harmonic mean of 5.25. Their density-of-states mass, with all bands and valleys, is 12.4 mₑ. At the edge's own wavevector, the next band of its spin lies 0.25 eV higher. Among the states within 0.1 eV of the edge, that vertical distance falls to about 0.09 eV.", "The magnetic cell is twice as large as the crystal's primitive cell. That folds the bands, so the next band can be the same one, brought from another wavevector."], "on_the_method": {"known_error": "We have no test on magnets or on bands as narrow as its electrons' and holes', whose masses depend strongly on the functional and the U, and whose real carriers often hop as small polarons."}}, "run_times": {"this_property": ["r²SCAN+U+rVV10 single point with band energies, 5 runs (12 atoms, 192 k-points, spin-polarised): from 20 s (bands at 55 k-points) to 72 s (bands at 320 k-points) on 16 vCPUs, summing to 3.5 min.", "BoltzTraP2, band interpolation and Boltzmann transport (12 atoms, 16 bands, 562 irreducible k-points): 8 s on 4 vCPUs (AMD EPYC).", "Together these used 56 vCPU-minutes."]}}